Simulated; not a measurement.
{"material": "amorphous SiO₂/largely crystalline HfO₂ with an oxide layer of 75% Sr and 25% Mo", "family": "dipole layers between amorphous silica and largely crystalline hafnia", "design": {"dopant": "Sr", "codopant": "Mo", "share": 25}, "added_cations_1e14_per_cm2": {"Mo": 1.81, "Sr": 5.44}, "method": "Learned potentials made this structure. NEP89 quenched the two films, and PET-MAD relaxed them, and then, with every mass set to 25 u, melted the middle of the stack at 5000 K, held it at 3200 K for 4.5 ps, cooled it to 1400 K in 9 ps and then to 100 K, and relaxed it. r²SCAN at 500 eV (PAW, Γ point, dipole correction) then relaxed it for up to 12 steps, towards 0.12 eV/Å. Atoms tagged 0 stayed where the potentials put them, and those tagged 2 moved as one body. The undoped stacks' and crystalline oxides' values were calculated beforehand in the DFT code, with the same PAW files. A threshold shift is the vacuum step of a blank, which is the same stack with a layer of HfO₂, less this stack's.", "check_against_measurements": "This method missed its check: for six elements, differences between mean shifts were 0.32 V off, where 0.25 was allowed and predicting no change gives 0.44. That supports a large change's direction, and not its size. The other quantities are unchecked. No measured shift was compared for Mo. Measured with Sr alone, in other stacks: the most negative of five caps of unknown dose (Kirsch et al., Applied Physics Letters, 2008), whose shifts were 0.25 to 0.6 V in size (Sivasubramani et al., VLSI Symposium 2007).", "limits": "There is no silicon channel, gate metal or fixed charge, and the layer was put at the interface by hand. The potentials have no explicit long-range electrostatics. PET-MAD's energies favour large dipoles more than r²SCAN's do, so it probably exaggerates differences between layers. The slab's free faces can set its gap. The melt's height is fixed by an assumed volume for each oxide, which the added thickness mostly repeats.", "note": "This is one small glass. Its step scatters from glass to glass by 0.6 to 1.2 V, depending on the layer, so only the mean of many is a prediction. A state's shares are as the DFT code divides it among the atoms, and another division would give other shares.", "zero_of_the_shifts": "The blank only adds HfO₂ to HfO₂, which should shift nothing, yet its vacuum step lies 0.26 ± 0.05 V from that of the stack with no layer, for an unknown cause. So the zero of these shifts is unsure by about that much, and those from the blank were mostly more negative than the measured ones.", "threshold_shift_of_all_cells_V": {"mean": -0.851, "standard_error": 0.081, "cells": 127, "mean_from_the_stack_with_no_layer": -0.588}, "r2SCAN": {"vacuum_step_hafnia_less_silica_eV": -0.615, "slab_gap_eV": 2.034, "highest_filled_state_shares": {"O": 0.95, "Si": 0.0, "Hf": 0.05, "Mo": 0.0, "Sr": 0.0}, "lowest_empty_state_shares": {"O": 0.39, "Si": 0.01, "Hf": 0.01, "Mo": 0.58, "Sr": 0.01}, "threshold_shift_V": -0.353, "largest_force_left_eV_per_angstrom": 0.119, "dopants": {"Mo": {"effective_coordination_number": 3.96, "oxygen_bond_angstrom": 1.783, "share_of_its_oxygens_on_Si": 0.25, "share_of_its_oxygens_on_Hf": 0.25}, "Sr": {"effective_coordination_number": 5.38, "oxygen_bond_angstrom": 2.544, "share_of_its_oxygens_on_Si": 0.37, "share_of_its_oxygens_on_Hf": 0.63}}, "Si_O_Si_bridges": 43, "oxygens_on_one_Si": 10, "O_O_bonds": 0}, "structure_from_the_learned_potentials": {"cell_angstrom": [10.5, 10.5, 30.0], "elements": "O O O Si O O Si O O Si Si Si O O Si Si O Si O Si O Si Si Si O O Si O Si O O O Si Si O O Si O O Si O O Si O O O O O O O O O O Si O Si Si O O Si O O O O O O O O Si O O O O Hf Hf O O O O O O O O Hf Hf O O Hf O O O Hf O O O O Hf Hf O O O O Hf O Hf O O O Hf O Hf Hf O O O O O Hf Hf Hf O O O Hf Hf O O Hf O Hf O O O Hf O Hf O O O O Hf O Hf O O O O Mo O O Sr O O Sr Sr Mo Sr Sr O O O O Sr O", "tags": "01101111001111000100001000001101110101111011110100001100111001111000101021211221222121121211111111222211122221221211122112212211122222112112221111111111111111111111", "positions_angstrom": [[9.99, 1.163, 5.629], [7.671, 2.993, 9.518], [3.989, 7.65, 16.03], [6.334, 0.602, 7.419], [10.146, 8.099, 9.563], [6.723, 2.485, 13.78], [6.885, 2.598, 12.204], [0.368, 9.179, 11.616], [8.33, 4.993, 8.121], [7.31, 4.896, 9.386], [0.043, 1.559, 9.514], [4.486, 8.57, 10.195], [6.859, 1.277, 11.255], [10.201, 1.824, 13.221], [10.016, 8.405, 8.01], [2.273, 7.023, 7.239], [2.165, 5.665, 6.341], [6.927, 7.186, 11.464], [5.89, 4.426, 8.705], [10.462, 2.546, 6.418], [2.137, 4.033, 8.41], [7.879, 7.685, 6.196], [0.681, 5.713, 12.029], [8.198, 4.75, 6.505], [9.816, 9.944, 7.509], [5.176, 10.099, 6.867], [4.969, 8.501, 7.089], [7.59, 0.715, 6.4], [3.611, 0.585, 15.115], [7.465, 5.905, 10.564], [8.616, 7.689, 7.633], [4.506, 0.463, 13.755], [9.989, 2.93, 12.132], [9.705, 8.145, 11.109], [2.608, 6.528, 8.764], [5.78, 3.742, 11.672], [9.007, 10.452, 6.184], [0.001, 4.39, 12.731], [3.633, 4.894, 10.668], [7.608, 1.361, 9.79], [2.532, 10.335, 12.219], [3.49, 7.952, 6.644], [4.338, 4.387, 12.034], [8.069, 8.356, 11.253], [9.139, 0.816, 9.857], [4.153, 8.421, 13.343], [8.546, 9.016, 5.432], [8.367, 3.324, 12.008], [6.987, 0.029, 8.784], [0.841, 7.789, 7.288], [8.214, 6.169, 5.662], [1.482, 3.083, 6.057], [5.4, 7.418, 10.953], [4.059, 9.873, 12.609], [6.249, 7.796, 6.351], [5.566, 3.624, 7.306], [2.39, 5.152, 9.601], [3.369, 3.299, 12.807], [1.238, 0.44, 9.813], [2.477, 4.132, 6.826], [10.492, 2.224, 8.001], [4.523, 0.341, 16.445], [4.877, 9.841, 11.189], [2.823, 8.757, 10.214], [1.816, 6.317, 12.924], [5.664, 2.043, 7.619], [4.088, 3.887, 6.678], [4.992, 8.235, 8.678], [1.712, 9.806, 10.904], [6.736, 4.058, 6.258], [0.171, 2.708, 10.665], [9.41, 3.754, 6.075], [3.496, 0.416, 22.554], [8.638, 0.462, 20.247], [2.083, 5.673, 23.039], [4.521, 5.291, 13.482], [9.898, 6.746, 11.909], [8.704, 2.175, 24.519], [8.706, 9.17, 24.52], [2.16, 5.586, 20.932], [0.968, 0.424, 22.754], [6.219, 3.925, 22.754], [0.646, 9.174, 24.566], [3.491, 3.971, 20.475], [10.0, 0.423, 24.146], [8.944, 7.234, 15.937], [10.248, 6.846, 20.018], [2.084, 9.173, 23.039], [7.411, 4.25, 18.524], [8.705, 5.675, 24.521], [0.362, 2.093, 17.279], [6.786, 3.92, 20.336], [6.726, 8.737, 14.739], [2.471, 0.315, 18.637], [10.458, 3.523, 19.537], [2.443, 2.226, 20.856], [7.971, 5.788, 17.186], [5.344, 7.162, 14.436], [8.747, 7.418, 22.562], [3.454, 9.171, 24.512], [8.748, 0.419, 22.563], [0.645, 2.174, 24.567], [0.883, 9.372, 19.304], [7.423, 9.319, 20.898], [9.245, 3.094, 17.88], [6.22, 0.426, 22.754], [3.494, 3.92, 22.556], [0.966, 3.923, 22.751], [4.747, 7.423, 24.141], [2.132, 8.873, 20.799], [7.336, 9.174, 23.047], [2.082, 2.174, 23.039], [4.249, 8.616, 18.987], [5.893, 2.174, 24.567], [4.7, 5.613, 20.006], [8.244, 1.459, 18.527], [5.094, 2.896, 19.994], [4.747, 0.422, 24.139], [10.0, 3.923, 24.145], [3.34, 9.209, 17.277], [7.527, 2.153, 20.95], [0.969, 7.423, 22.753], [6.22, 7.425, 22.756], [0.774, 5.433, 19.163], [4.747, 3.923, 24.14], [5.894, 5.673, 24.568], [6.835, 6.715, 13.007], [3.415, 7.233, 20.269], [9.385, 9.188, 19.393], [7.334, 2.174, 23.046], [3.452, 2.172, 24.51], [3.454, 5.675, 24.511], [0.647, 5.672, 24.566], [9.999, 7.422, 24.145], [2.369, 6.655, 18.655], [8.383, 7.518, 20.29], [3.496, 7.419, 22.554], [2.48, 3.877, 18.715], [7.432, 5.734, 20.959], [8.744, 3.922, 22.563], [7.335, 5.674, 23.048], [5.894, 9.176, 24.567], [1.422, 2.067, 19.04], [0.16, 0.722, 19.973], [2.839, 2.06, 15.081], [7.538, 7.079, 18.545], [4.88, 3.641, 15.748], [8.449, 8.821, 15.246], [6.397, 6.035, 15.841], [8.329, 3.695, 16.179], [1.666, 7.689, 14.728], [1.077, 5.326, 10.503], [9.704, 9.087, 14.076], [0.337, 0.868, 15.163], [4.402, 0.432, 20.346], [3.531, 3.781, 14.654], [6.71, 1.688, 15.994], [8.11, 4.747, 13.995], [9.918, 5.235, 17.66], [8.571, 10.278, 16.215], [2.433, 10.003, 15.306], [2.504, 4.907, 15.446], [4.298, 5.574, 17.46], [1.39, 8.792, 17.457]]}, "structure_after_r2SCAN": {"cell_angstrom": [10.5, 10.5, 30.0], "elements": "O O O Si O O Si O O Si Si Si O O Si Si O Si O Si O Si Si Si O O Si O Si O O O Si Si O O Si O O Si O O Si O O O O O O O O O O Si O Si Si O O Si O O O O O O O O Si O O O O Hf Hf O O O O O O O O Hf Hf O O Hf O O O Hf O O O O Hf Hf O O O O Hf O Hf O O O Hf O Hf Hf O O O O O Hf Hf Hf O O O Hf Hf O O Hf O Hf O O O Hf O Hf O O O O Hf O Hf O O O O Mo O O Sr O O Sr Sr Mo Sr Sr O O O O Sr O", "tags": "01101111001111000100001000001101110101111011110100001100111001111000101021211221222121121211111111222211122221221211122112212211122222112112221111111111111111111111", "positions_angstrom": [[9.99, 1.163, 5.629], [7.68, 3.015, 9.508], [3.847, 7.911, 15.783], [6.334, 0.602, 7.419], [10.187, 8.107, 9.559], [6.774, 2.609, 13.764], [6.93, 2.691, 12.195], [0.488, 9.133, 11.607], [8.33, 4.993, 8.121], [7.31, 4.896, 9.386], [0.03, 1.559, 9.497], [4.512, 8.649, 10.17], [6.864, 1.344, 11.268], [10.22, 1.822, 13.219], [10.016, 8.405, 8.01], [2.273, 7.023, 7.239], [2.165, 5.665, 6.341], [6.971, 7.266, 11.416], [5.89, 4.426, 8.705], [10.462, 2.546, 6.418], [2.137, 4.033, 8.41], [7.879, 7.685, 6.196], [0.734, 5.692, 11.974], [8.198, 4.75, 6.505], [9.816, 9.944, 7.509], [5.176, 10.099, 6.867], [4.969, 8.501, 7.089], [7.59, 0.715, 6.4], [3.613, 0.823, 14.958], [7.464, 5.967, 10.515], [8.616, 7.689, 7.633], [4.484, 0.705, 13.58], [10.037, 2.922, 12.128], [9.761, 8.154, 11.103], [2.608, 6.528, 8.764], [5.855, 3.854, 11.632], [9.007, 10.452, 6.184], [0.075, 4.386, 12.7], [3.669, 4.938, 10.598], [7.597, 1.388, 9.8], [2.527, 10.549, 12.041], [3.49, 7.952, 6.644], [4.392, 4.488, 11.976], [8.14, 8.406, 11.205], [9.125, 0.836, 9.864], [4.024, 8.643, 13.145], [8.546, 9.016, 5.432], [8.435, 3.36, 11.961], [6.987, 0.029, 8.784], [0.841, 7.789, 7.288], [8.214, 6.169, 5.662], [1.482, 3.083, 6.057], [5.44, 7.551, 10.968], [4.053, 10.11, 12.452], [6.249, 7.796, 6.351], [5.566, 3.624, 7.306], [2.398, 5.154, 9.582], [3.44, 3.409, 12.748], [1.197, 0.401, 9.688], [2.477, 4.132, 6.826], [10.492, 2.224, 8.001], [4.491, 0.52, 16.286], [4.88, 10.006, 11.037], [2.851, 8.785, 10.18], [1.921, 6.312, 12.774], [5.664, 2.043, 7.619], [4.088, 3.887, 6.678], [4.992, 8.235, 8.678], [1.74, 9.851, 10.802], [6.736, 4.058, 6.258], [0.231, 2.668, 10.666], [9.41, 3.754, 6.075], [3.416, 0.928, 22.273], [8.509, 0.971, 19.988], [2.004, 6.185, 22.758], [4.543, 5.473, 13.349], [9.952, 6.761, 11.927], [8.625, 2.686, 24.237], [8.627, 9.682, 24.238], [2.072, 6.11, 20.633], [0.889, 0.935, 22.472], [6.14, 4.436, 22.473], [0.567, 9.686, 24.284], [3.365, 4.444, 20.207], [9.92, 0.934, 23.864], [8.794, 7.45, 15.524], [10.282, 7.546, 19.651], [2.005, 9.685, 22.758], [7.302, 4.728, 18.322], [8.626, 6.186, 24.24], [0.245, 2.575, 17.072], [6.593, 4.47, 20.106], [6.563, 9.028, 14.406], [2.312, 0.743, 18.37], [10.409, 4.061, 19.317], [2.343, 2.705, 20.59], [7.851, 6.221, 16.972], [5.251, 7.385, 14.262], [8.668, 7.929, 22.28], [3.375, 9.683, 24.231], [8.668, 0.93, 22.281], [0.566, 2.686, 24.285], [0.707, 9.768, 19.061], [7.314, 9.805, 20.626], [9.168, 3.605, 17.715], [6.141, 0.937, 22.472], [3.415, 4.432, 22.274], [0.887, 4.435, 22.47], [4.668, 7.935, 23.859], [2.069, 9.36, 20.526], [7.256, 9.686, 22.765], [2.003, 2.686, 22.757], [4.21, 9.086, 18.765], [5.814, 2.685, 24.286], [4.65, 6.055, 19.816], [8.122, 1.931, 18.23], [4.946, 3.372, 19.666], [4.668, 0.934, 23.858], [9.92, 4.434, 23.864], [3.167, 9.41, 17.045], [7.398, 2.689, 20.654], [0.89, 7.934, 22.471], [6.141, 7.936, 22.474], [0.727, 5.962, 18.883], [4.668, 4.435, 23.858], [5.815, 6.184, 24.286], [6.881, 6.843, 12.958], [3.373, 7.745, 20.035], [9.205, 9.738, 19.08], [7.255, 2.686, 22.764], [3.373, 2.683, 24.228], [3.375, 6.186, 24.229], [0.568, 6.184, 24.284], [9.92, 7.934, 23.863], [2.36, 7.218, 18.348], [8.319, 8.049, 20.004], [3.417, 7.931, 22.273], [2.36, 4.384, 18.449], [7.377, 6.262, 20.675], [8.665, 4.433, 22.281], [7.256, 6.186, 22.766], [5.815, 9.687, 24.285], [1.321, 2.493, 18.807], [0.027, 1.197, 19.726], [2.851, 2.292, 15.022], [7.484, 7.591, 18.27], [4.889, 3.904, 15.662], [8.29, 9.068, 14.921], [6.212, 6.408, 15.739], [8.257, 4.153, 16.015], [1.634, 8.187, 14.061], [1.052, 5.297, 10.439], [9.544, 9.388, 13.772], [0.261, 0.998, 15.285], [4.272, 0.891, 20.028], [3.533, 3.989, 14.576], [6.694, 1.973, 16.033], [8.228, 4.98, 13.82], [9.815, 5.743, 17.46], [8.44, 10.428, 16.012], [2.406, 10.27, 15.088], [2.499, 5.13, 15.324], [4.197, 5.887, 17.25], [1.156, 9.276, 17.185]]}, "run_times": ["melt and quench of 2 cells with the learned potential PET-MAD, 64 runs (164 atoms): 2,013 to 4,847 s each on 4 vCPUs (AMD EPYC, Intel Xeon).", "r²SCAN relaxation, 128 runs (164 atoms): 104 to 1,006 s each on 16 vCPUs (AMD EPYC, Intel Xeon).", "HSE06 single point, 4 runs (164 atoms): 482 to 941 s each on 16 vCPUs (AMD EPYC, Intel Xeon)."]}